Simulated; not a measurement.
{"formula": "Y3InO6", "space_group": "R-3", "property": "point defect", "of": {"defect": "Y on In's site", "site": ["In", "3b", 0, 0, 0.5]}, "method": {"name": "HSE06 supercell at one k-point, with the atoms held where r²SCAN left them after a search in PBEsol, and corrected for its size", "program": "VASP 6.6.1, with our DFT code for the band gap and the permittivities, and pydefect 0.10.1 for the correction", "known_error": "This sort of defect wasn't checked systematically, but donors' levels deeper than 0.1 eV were 0.3 eV from measured ones on average, and anion vacancies' 0.5 eV."}, "notes": ["An electron that might trap itself beside it wasn't sought.", "The remaining notes are on the crystal's structure and ground state.", "The gap in r²SCAN is typically 20 to 30% too narrow, by our tests."], "caution": "Some of these results are doubtful; see the notes after them.", "values": {"stable_charges": null, "transition_levels": null}, "structure": {"cell": {"a": 9.52, "c": 11.063}, "sites": [["Y", "18f", 0.0407, 0.2665, 0.2065], ["In", "3a", 0, 0, 0], ["In", "3b", 0, 0, 0.5], ["O", "18f", 0.0267, 0.2136, 0.4028], ["O", "18f", 0.028, 0.1872, 0.8752]], "relaxed_in": "r²SCAN", "starting_structure": "a calculated one from the Alexandria database"}, "ground_state": {"method": "r²SCAN", "program": "our DFT code", "energy_above_hull_meV_per_atom": 9, "magnetic_order": "none"}, "notes_on_the_results": {"notes": ["Charges from +2 to −2 were calculated, in a supercell of 60 atoms whose images lie 9.5 Å apart. There, at one mean-value k-point, away from Γ, VASP relaxed 17 defect structures with PBEsol, and then, with r²SCAN, the best at each charge that the defect held. A relaxation stops, often at its first step in the second functional, once it is predicted to gain under 4 meV more in the first or 8 meV in the second, and that gain is counted. One that runs out of steps may have up to 50 meV left. The size correction (after Kumagai and Oba) uses a static permittivity of 10.5 to 12.1 by axis. Of two sites it is on the one that is lowest at a charge of 0, by 0.41 eV in PBEsol. Its other charges were started only there, and on another site its levels may differ.", "VASP then ran HSE06 on three of the defect's structures and on the perfect cell, with the atoms held. Those are the states that were stable in r²SCAN or might become so, and the hybrid hasn't tested any other charge. The valence-band top is the perfect cell's highest level, moved by r²SCAN's step from its k-point to the true top, and the gap of 5.2 eV is HSE06's by our DFT code.", "Its levels in HSE06 aren't settled, since the study in r²SCAN, with self-interaction taken out, traps a hole on it, and the hybrid binds it less than that study does, and by under 0.6 eV if at all, on a structure from that study.", "Counting from the valence-band top, the study from r²SCAN's energies, in the same gap, has (+1/0) at 0.39 eV; (0/−2) unsettled at 4.95 eV. That study's energy at a charge of +1 isn't plain r²SCAN's, whose self-interaction tends to spread a carrier. The trapped hole's energy is taken from its orbital, as calculated in the same structure without that carrier. Not all of that study's levels are settled.", "These further numbers aren't settled. By HSE06's own states, at +1, 0 and −2, (+1/0) lies 0.08 eV above the valence-band top, and (0/−2) lies 0.24 eV below the conduction-band bottom.", "The remaining notes are on the crystal's structure and ground state.", "Learned potentials relaxed some other structures of this formula and put them higher, and DFT didn't calculate them, so one may still be lower."]}, "run_times": {"this_property": ["Our DFT code, r²SCAN single point (20 atoms, 32 k-points): 5 s on 4 vCPUs (AMD EPYC 9R45).", "Our DFT code, HSE06 single point with band energies (20 atoms, 3×3×3 k-mesh, bands at 2 k-points): 82 s on 16 vCPUs (AMD EPYC).", "Our DFT code, r²SCAN single point with band energies (20 atoms, 81 k-points, bands at 4 k-points): 15 s on 4 vCPUs (Intel Xeon Platinum 8259CL).", "Our DFT code, r²SCAN DFPT Γ-point phonons, permittivity and Born charges with their ground state (20 atoms, 32 k-points, further k-points of its own for the field's response): 24 s on 16 vCPUs (AMD EPYC).", "pydefect, finite-size charge corrections, 21 runs: 2 to 5 s each on 4 vCPUs (AMD EPYC), summing to 51 s.", "Its runs, timed or not, include those on the perfect crystal, and the semilocal search for the defect's structures."]}}